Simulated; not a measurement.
{"formula": "RbSnIO6", "space_group": "P6_322", "property": "piezoelectric response", "method": {"name": "r²SCAN, from the Berry phases and stresses of strained cells, the Born charges and the vibrations at Γ, at 0 K", "program": "dft", "known_error": "In our tests of r²SCAN on three crystals like wurtzite, d₃₃ was 2 to 20% from the measured one, and a soft crystal's coefficients, or those whose electrons' and atoms' parts largely cancel, can be much further off."}, "notes": ["The coefficients are the independent ones of one domain, in Voigt's notation, with x along a and y in the plane of a and b. e is for a held strain, and d for a free crystal. Both change sign in the inverted crystal.", "The values leave out spin–orbit coupling.", "The remaining notes are on the crystal's structure and ground state.", "The gap in r²SCAN is typically 20 to 30% too narrow, by our tests."], "caution": "Some of these results are doubtful; see the notes after them.", "structure": {"cell": {"a": 5.306, "c": 12.652}, "sites": [["Rb", "2a", 0, 0, 0], ["Sn", "2c", "1/3", "2/3", 0.25], ["I", "2d", "1/3", "2/3", 0.75], ["O", "12i", 0.0254, 0.3944, 0.8364]], "relaxed_in": "r²SCAN", "starting_structure": "a calculated one from the Materials Project"}, "values": {"largest_longitudinal_e_C_per_m2": 0.0, "largest_longitudinal_d_pC_per_N": 0.0, "largest_shear_d_pC_per_N": 1.1, "size_of_hydrostatic_d_pC_per_N": 0.0, "largest_longitudinal_g_mV_m_per_N": 0.0, "largest_thickness_coupling_k2_percent": 0.0, "largest_shear_thickness_coupling_k2_percent": 0.0, "largest_clamped_film_e31f_C_per_m2": 0.01, "largest_harvesting_figure_GPa": 0.0, "e_C_per_m2": {"e14": 0.01}, "d_pC_per_N": {"d14": 1.1}, "elastic_constants_GPa": {"C11": 156, "C12": 84.7, "C13": 18.5, "C33": 45.6, "C44": 13.7}}, "ground_state": {"method": "r²SCAN", "program": "dft", "energy_above_hull_meV_per_atom": 38, "magnetic_order": "none"}, "notes_on_the_results": {"notes": ["Its symmetry allows a shear response alone, and no longitudinal one. Of e₁₄, +0.01 comes from the electrons with the atoms held, and 0.00 from the atoms' shifts.", "A plate's most nearly longitudinal thickness vibration has a coupling k² of under 0.1%, however the plate is cut. A shear thickness vibration's k² is under 0.1% in any cut.", "In a film that its substrate holds in the plane, the transverse coefficient e₃₁,f, which is the charge on its faces for a stretch in the plane, is up to 0.01 C/m² in size, with the film's normal along any direction normal to c. The harvesting figure e₃₁,f²/ε is under 0.1 GPa.", "The largest shear coefficient of any cut is 1.1 pC/N in size, with the field along any direction normal to c, and the shear in the plane normal to the field. The crystal isn't polar, so an equal pressure on all sides gives no polarisation.", "No total e here reaches 0.1 C/m², and two programs' values can differ by 0.02 C/m², so e and the figures that follow from it are rough.", "Without the outer atoms of its molecular groups or complex anions, the crystal is within 0.2 Å of having an inversion centre. So the effect rests on the orientation that those have here."]}, "run_times": {"this_property": ["r²SCAN DFPT Γ-point phonons, permittivity and Born charges with their ground state (18 atoms, 50 k-points, further k-points of its own for the field's response): 4.4 min on 4 vCPUs (AMD EPYC 7R13).", "r²SCAN single point with Berry-phase polarisation, 5 runs (18 atoms, 50 k-points): 12 to 22 s each on 4 vCPUs (AMD EPYC), summing to 79 s.", "Together these used 23 vCPU-minutes."]}}